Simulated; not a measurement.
{"formula": "BaBr2F8", "space_group": "I-4", "property": "effective masses", "method": {"name": "r²SCAN without spin–orbit coupling or phonons, as the bare bands' conductivity masses, averaged over each edge's carriers at 300 K", "program": "The DFT code and BoltzTraP2 26.3.1"}, "notes": ["A carrier's mass is the harmonic mean over directions.", "The distance to the next band is the least at one k-point, among the states within 0.1 eV of the edge.", "A density-of-states mass gives the effective density of states at 300 K, and can lie under the conductivity mass where a band isn't parabolic.", "Spin–orbit coupling splits a degenerate valence top, and can make the holes' density-of-states mass lighter.", "Values are capped at 50 mₑ. A heavier mass is only rough, and the interpolation's noise can make it far too light.", "Coordinates of k are in the reciprocal axes of the conventional cell.", "The remaining notes are on the crystal's structure and ground state.", "The gap of a halide in r²SCAN is typically 25 to 35% too narrow, by our tests."], "caution": "Some of these results are doubtful; see the notes after them.", "structure": {"cell": {"a": 9.672, "c": 8.022}, "sites": [["Ba", "2a", 0, 0, 0], ["Ba", "2c", 0, 0.5, 0.25], ["Br", "8g", 0.1576, 0.2233, 0.6348], ["F", "8g", 0.0161, 0.8207, 0.7309], ["F", "8g", 0.0592, 0.775, 0.2519], ["F", "8g", 0.0848, 0.382, 0.5318], ["F", "8g", 0.1601, 0.2456, 0.0435]], "relaxed_in": "r²SCAN", "starting_structure": "a calculated one from the Materials Project"}, "values": {"electron_mass_mₑ": 7.3, "electron_masses_by_direction_mₑ": {"in the ab plane": 7.0, "along c": 8.0}, "electron_density_of_states_mass_mₑ": 8.6, "effective_density_of_conduction_states_at_300_K_per_cm3": 6.3e+20, "conduction_bottom_at": "near k = (0, 0, 0.75)", "distance_to_the_next_conduction_band_eV": 0.05, "hole_mass_mₑ": "over 50", "hole_masses_by_direction_mₑ": {"in the ab plane": "over 50", "along c": 25}, "hole_density_of_states_mass_mₑ": 31, "effective_density_of_valence_states_at_300_K_per_cm3": 4.3e+21, "valence_top_at": "Γ", "distance_to_the_next_valence_band_eV": 0.0}, "ground_state": {"method": "r²SCAN", "program": "dft", "energy_above_hull_meV_per_atom": 0, "magnetic_order": "none"}, "notes_on_the_results": {"notes": ["Holes, whose edge lies at Γ: 130 mₑ in the ab plane and 25.2 along c, with a harmonic mean of 54. Their density-of-states mass, with all bands and valleys, is 30.9 mₑ. Two bands meet at the edge.", "With spin–orbit coupling the valence top is at a point near k = (0.5, 0, 0), so the holes' masses may differ from these."], "on_the_method": {"known_error": "We have no test on bands as narrow as its electrons' and holes', whose masses depend strongly on the functional, and whose real carriers often hop as small polarons."}}, "run_times": {"this_property": ["r²SCAN single point with band energies, 5 runs (22 atoms, 3×3×3 k-mesh): from 12 s (bands at 25 k-points) to 72 s (bands at 320 k-points) on 16 vCPUs, summing to 3.0 min.", "r²SCAN single point with band energies (22 atoms, 3×3×3 k-mesh, bands at 2 k-points): 12 s on 4 vCPUs (AMD EPYC).", "BoltzTraP2, band interpolation and Boltzmann transport (22 atoms, 11 bands, 206 irreducible k-points): 7 s on 4 vCPUs (AMD EPYC).", "Together these used 49 vCPU-minutes."]}}